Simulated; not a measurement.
{"formula": "TiAuIn", "space_group": "P6_3/mmc", "property": "orbital make-up of the electronic states", "method": {"name": "r²SCAN, with Löwdin's projections of the states", "program": "our DFT code", "known_error": "In our tests on 61 crystals, our DFT code and VASP agreed within 0.05 eV on a centre and 1 point on a share nine times in ten, but another choice of orbitals often changes a share by 10 to 60% of itself, and typically moves a centre by 0.1 eV, or by 0.3 for an early metal's d and 0.7 for a metal's p."}, "notes": ["Our DFT code projects the states on free atoms' orbitals, made orthogonal by Löwdin's method, and our own script averages over energy, so counts and shares are approximate.", "A shell's centre is the mean energy of the middle 80% of its filled states, over all its element's atoms, and its marks are the means around their 10% and 90% points. Its count includes its share of the bonds, so a formally empty shell has one too.", "Energies are from the Fermi level, and states are counted down to −12 eV, or −17 for Ti 3d, In 5s and In 5p. A shell may have gaps between its marks, so its centre is a mean and needn't be a level. Weight in a distant band can pull a mark far out, and the centre too.", "Densities of states are of both spins, and are converged to about 5%, except beside narrow peaks and in dips. Those at the Fermi level are averaged over about 0.1 eV, so beside a steep edge they take in its tail.", "The rest of the states lies in shells that aren't named, such as most elements' outer s, or in no orbital, as between the atoms. Most metals' empty p shells aren't projected on, so their neighbours' counts and shares take in part of that weight.", "These states are calculated without spin–orbit coupling, which would split Au 5d and In 5p."], "values": {"filled_shells": {"Ti 3d": {"electrons_per_atom": 3.0, "centre_eV": -2.04, "lower_mark_eV": -5.9, "upper_mark_eV": -0.3}, "Au 5d": {"electrons_per_atom": 9.5, "centre_eV": -5.69, "lower_mark_eV": -6.4, "upper_mark_eV": -4.4}, "In 5s": {"electrons_per_atom": 1.2, "centre_eV": -6.58, "lower_mark_eV": -9.4, "upper_mark_eV": -2.2}, "In 5p": {"electrons_per_atom": 2.5, "centre_eV": -3.93, "lower_mark_eV": -7.7, "upper_mark_eV": -1.1}}, "states_at_the_fermi_level_per_eV_per_atom": 0.43, "mean_states_per_eV_per_atom_in_ranges_from_the_fermi_level": {"−1.5 to 0 eV": 0.49, "−0.3 to 0 eV": 0.42, "0 to 0.3 eV": 0.7, "0 to 1.5 eV": 1.31}, "shares_at_the_fermi_level_percent": {"Ti 3d": 73, "In 5p": 12, "Au 5d": 9, "In 5s": 2, "the rest": 5}, "states_at_the_fermi_level_per_eV_per_atom_of_its_element": {"Ti 3d": 0.94, "Au 5d": 0.11, "In 5s": 0.022, "In 5p": 0.15}}, "structure": {"cell": {"a": 4.633, "c": 5.971}, "sites": [["Ti", "2c", "1/3", "2/3", 0.25], ["Au", "2d", "1/3", "2/3", 0.75], ["In", "2a", 0, 0, 0]], "relaxed_in": "r²SCAN", "starting_structure": "a calculated one from the Alexandria database"}, "ground_state": {"method": "r²SCAN", "program": "our DFT code", "energy_above_hull_meV_per_atom": 83, "magnetic_order": "none"}, "notes_on_the_results": {"notes": ["Within 1.5 eV of the Fermi level the density of states, per eV and atom and averaged over about 0.1 eV, is highest (2.20) at +0.65 eV. It stays above half of that from +0.33 to +0.93 eV. Within 1.5 eV of the Fermi level it is lowest (0.40) at −0.05 eV.", "The remaining notes are on the crystal's structure and ground state.", "Another structure of this formula, one built by analogy with a form of ZrAuIn, in space group F-43m, lies 79 meV per atom below the crystal."]}, "run_times": {"this_property": ["Our DFT code, r²SCAN single point with density of states (6 atoms, 486 k-points, 2,816-point k-mesh for the density of states): 33 s on 4 vCPUs (Intel Xeon)."]}}